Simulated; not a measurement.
{"formula": "YTe3", "space_group": "Cmcm", "property": "Seebeck coefficient against doping and temperature", "of": {"carriers": "holes"}, "method": {"name": "Boltzmann equation at a constant relaxation time, on r²SCAN's bands with spin–orbit coupling and without rVV10", "program": "The DFT code and BoltzTraP2 26.3.1", "known_error": "In our tests on six undoped semimetals at 300 K, it had the wrong sign in four, and missed the measured coefficients by 9 to 177 μV/K. In later tests with the DFT code on ScAs and WSi₂, whose bands overlap by over 1 eV, it had the right signs, and missed their small coefficients by up to 7 μV/K. Our only test on a doped crystal whose bands overlap by over 0.1 eV in r²SCAN was Cu₃SbSe₄, which is really a semiconductor, and there it missed measured coefficients by up to 340 μV/K."}, "notes": ["Each mass is that of one parabolic band with as many holes and the same conductivity or Seebeck coefficient. Those are of the holes alone, and count the undoped crystal's own among them. The Seebeck mass is null where no such band was found.", "While one sign of carrier conducts, the coefficient depends on how the relaxation time changes with energy, and not on its length. The second set of values has scattering in proportion to the density of states, which in doped crystals missed measurements by more, nearly always falling short, and sometimes had the wrong sign. Among undoped semimetals it had the measured sign in CoSi, NbP, NbAs, TaAs and ScAs, but on r²SCAN's bands not in Fe₂VAl.", "Doping only moves the Fermi level in the static crystal's bands, which is crude at 10²¹ per cm³. Phonon drag and polarons are left out, and whether the crystal can be so doped or so heated isn't calculated."], "caution": "Some of these results are doubtful; see the notes after them.", "values": {"seebeck_coefficient_microvolt_per_K": null}, "structure": {"cell": {"a": 4.271, "b": 25.746, "c": 4.363}, "sites": [["Y", "4c", 0, 0.1702, 0.25], ["Te", "4c", 0, 0.2942, 0.25], ["Te", "4c", 0, 0.5726, 0.25], ["Te", "4c", 0, 0.9272, 0.25]], "relaxed_in": "r²SCAN+rVV10", "starting_structure": "a calculated one from the Materials Project"}, "ground_state": {"method": "r²SCAN+rVV10", "program": "dft", "energy_above_hull_meV_per_atom": 0, "magnetic_order": "none"}, "notes_on_the_results": {"notes": ["The interpolation puts a band edge 64 meV beyond every calculated level, which is more than our check allows. So the figures are only a guide, and aren't counted as this crystal's values.", "The undoped crystal's own electrons and holes change the coefficient by 10 μV/K or more up to 10²¹ per cm³ at 300 K, up to 10²¹ at 600 K and up to 10²¹ at 900 K, and the second set's often at heavier doping and lower temperature too. Those values, of which some even have their sign reversed, hang on the overlap, and on giving electrons and holes the same relaxation time. r²SCAN can close a real gap.", "The bands have an overlap of 4.14 eV, against an overlap of 4.25 eV without spin–orbit coupling. A narrow gap or an overlap can change much with the method, and these results with it.", "Within 0.3 eV of their top, the valence bands have maxima at the zone-boundary point k = (0.5, 0.5, 0.5) (one valley). Here k is in the reciprocal axes of the conventional cell. Valleys with a barrier of under 15 meV between them count as one.", "BoltzTraP2 interpolated the bands from 801 k-points that symmetry leaves distinct, and misses further points in and around the overlap by about 8 meV.", "If the real crystal has a gap, even HSE06 may leave it too narrow or closed, since the structure was relaxed without one, which can move the bonds that set it.", "The undoped values hang on the overlap, and the coefficient above all on the assumption that electrons and holes have the same relaxation time.", "The values without an axis are for grains of all orientations side by side. It can conduct under 5% as well along b as it does at best, so the coefficient there is of little use, and a few carriers of the other sign can set it.", "No doping that was calculated gives the coefficient the carriers' own sign, so they have no power factor."]}, "run_times": {"this_property": ["r²SCAN single point, 2 runs (8 atoms): 6 s (60 k-points) and 20 s (480 k-points) on 4 vCPUs (AMD EPYC).", "r²SCAN single point with band energies (8 atoms, 243 k-points, bands at 177 k-points): 10 s on 16 vCPUs (AMD EPYC).", "r²SCAN+SOC single point with band energies, 4 runs (8 atoms, 240 k-points): from 25 s (bands at 50 k-points) to 78 s (bands at 268 k-points) on 16 vCPUs (AMD EPYC), summing to 3.9 min.", "BoltzTraP2, band interpolation and Boltzmann transport (8 atoms, 20 bands, 801 irreducible k-points): 41 s on 4 vCPUs (Intel Xeon).", "BoltzTraP2, band interpolation and search for valleys (8 atoms, 20 bands, 801 irreducible k-points): 28 s on 4 vCPUs (Intel Xeon).", "Together these used 72 vCPU-minutes."]}}